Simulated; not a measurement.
{"formula": "CdAsP", "space_group": "I2_12_12_1", "property": "point defect", "of": {"defect": "P vacancy"}, "method": {"name": "HSE06 supercell at one k-point, with the atoms held where r²SCAN left them after a search in PBEsol, and corrected for its size", "program": "VASP 6.6.1, with our DFT code for the band gap and the permittivities, and pydefect 0.10.1 for the correction"}, "notes": ["Charges from +3 to −1 were calculated, in a supercell of 48 atoms whose images lie 11.2 Å apart. There, at one mean-value k-point, away from Γ, VASP relaxed 15 defect structures with PBEsol, and then, with r²SCAN, the best at each charge that the defect held. A relaxation stops, often at its first step in the second functional, once it is predicted to gain under 4 meV more in the first or 8 meV in the second, and that gain is counted. One that runs out of steps may have up to 50 meV left. The size correction (after Kumagai and Oba) uses a static permittivity of 13.0 to 17.0 by axis.", "A shallow level's depth isn't the hybrid's own, since the model takes its mass and permittivity from the study in r²SCAN."], "structure": {"cell": {"a": 4.594, "b": 7.627, "c": 8.175}, "sites": [["Cd", "4a", 0.1351, 0, 0.25], ["As", "4b", 0.25, 0.5579, 0], ["P", "4c", 0, 0.25, 0.6711]], "relaxed_in": "r²SCAN", "starting_structure": "a calculated one from the Materials Project"}, "values": {"host_band_gap_eV": 1.15, "stable_charges": [1, 0], "transition_levels": [{"charges": "+1/0", "above_valence_band_eV": 1.13, "below_conduction_band_eV": 0.01, "kind": "shallow donor"}]}, "ground_state": {"method": "r²SCAN", "program": "our DFT code", "energy_above_hull_meV_per_atom": 30, "magnetic_order": "none"}, "notes_on_the_results": {"notes": ["VASP then ran HSE06 on four of the defect's structures and on the perfect cell, with the atoms held. Those are the states that were stable in r²SCAN or might become so, and the hybrid hasn't tested any other charge. The valence-band top is the perfect cell's highest level, moved by r²SCAN's step from its k-point to the true top, and the gap of 1.1 eV is HSE06's by our DFT code.", "As the Fermi level rises through the gap, the defect's charge goes from +1 to 0. (+1/0) is shallow: no deeper state of its electron was found, and a hydrogen-like model with a calculated band mass of 0.27 free-electron masses binds it by roughly 0.015 eV. No negative state was found to be stable in the gap (though the crossing (+1/−1) lies only 0.04 eV inside the conduction band).", "Counting from the valence-band top, the study from r²SCAN's energies, in the same gap, has (+1/−1) at 1.07 eV.", "At a charge of +1, its 2 nearest As (at first 2.33 Å away) move about 0.55 Å inwards, and its 2 nearest Cd (at first 2.62 Å away) move about 0.5 Å outwards, and two As have formed a bond of 2.57 Å.", "The remaining notes are on the crystal's structure and ground state.", "At its size, the gap in r²SCAN is typically 20 to 40% too narrow, by our tests, and can be under half the real one."], "on_the_method": {"known_error": "This sort of defect wasn't checked systematically, but donors' levels deeper than 0.1 eV were 0.3 eV from measured ones on average, and anion vacancies' 0.5 eV."}}, "run_times": {"this_property": ["Our DFT code, r²SCAN single point (6 atoms, 75 k-points): 4 s on 4 vCPUs (AMD EPYC 9R45).", "Our DFT code, HSE06 single point with band energies (6 atoms, 144 k-points, bands at 2 k-points): 67 s on 16 vCPUs (Intel Xeon).", "Our DFT code, r²SCAN single point with band energies (6 atoms, 144 k-points, bands at 4 k-points): 5 s on 4 vCPUs (AMD EPYC).", "Our DFT code, r²SCAN DFPT Γ-point phonons, permittivity and Born charges with their ground state (6 atoms, 160 k-points, 640-point k-mesh for the density and further k-points of its own for the field's response): 50 s on 16 vCPUs (AMD EPYC).", "pydefect, finite-size charge corrections, 19 runs: 1 to 3 s each on 4 vCPUs, summing to 42 s.", "Its runs, timed or not, include those on the perfect crystal, and the semilocal search for the defect's structures."]}}